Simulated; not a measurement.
{"defect": "a vacancy of O", "place": "7.1 Å from the electrode's outer plane at interface 1, in the amorphous Al₂O₃", "stack": "amorphous Al₂O₃ between Ru(0001) electrodes", "series": ["A vacancy of O, in a stack of amorphous Al₂O₃ between Ru(0001) electrodes, by its depth"], "model": "The clean cell has 215 atoms and an area of 95 Å², with sides of 9.8 and 9.8 Å. It repeats the electrode and the oxide with no vacuum, so it's a shorted capacitor with two interfaces, whose outer planes of metal are 18.9 Å apart. The electrode is 5 atomic planes of hcp Ru(0001). It has r²SCAN's lattice. The oxide has its exact formula, with no further oxygen for the electrode. So thin a glass lies partly in layers along the electrodes. The learned potential PET-MAD melted the oxide and cooled it over 19 ps to its bulk's density, with springs that kept the electrode whole and the layers from mixing. r²SCAN took the lowest of 3 such stacks, tried 14 local disturbances on it (none of the last round lowered it by over 0.06 eV), and relaxed its atoms and period. It is one model, and a real interface has many structures. A barrier comes from a straight line through the oxide's inner potentials, extended towards the metal, though in a glass they can bend. ", "method": "Plane-wave PAW DFT, with waves that fade out about a cutoff of 510 eV and end at 561, a shifted 2×2×1 k-mesh and 0.2 eV of Gaussian smearing, extrapolated to none. The meta-GGA r²SCAN and the screened hybrid HSE06 each relaxed all the atoms, and the meta-GGA LAK is a single point on r²SCAN's structures. Each functional's last run had a search for lower electronic states, and a free spin unless a note says otherwise. A hybrid gives the oxide the widest gap of these, and is the least suited to the metal. The learned potential PET-MAD relaxed 15 starts at this site. r²SCAN relaxed 3 of the resulting forms and the unrelaxed site, and then the lowest with its ions moved as for a higher and a lower charge. HSE06 began from r²SCAN's lowest, from any near rival of another charge, from the unrelaxed site, and with those moves if a level lay near the Fermi level. Before r²SCAN's lowest form was chosen, another learned potential relaxed 64 distortions of the best so far, and r²SCAN relaxed 3 of the new forms that it gave. The lattice is the clean stack's. Every formation energy includes r²SCAN's step to a 4×4×1 mesh, which is −0.03 eV. The oxide's band edges are its bulk's in the same functional, lined up by the potential at its inner atoms. A glass's lie in the tails of its bands. The cell is neutral, so any charge on the defect comes from the electrodes, whose Fermi level sets it. Every value is for this cell's 10.5 × 10¹³ defects per cm², with no correction to a lone defect. Inside the oxide that density favours smaller charges, lowers a positive defect's levels and raises a negative one's. No value has vibrations or temperature.", "known_errors": "Against 10 measured barriers for electrons, in stacks with stoichiometric interfaces, HSE06 was 1.34 eV off on average (42% of their size), mostly too low. That failed our check, as it did no better between like cases than predicting no change. Against 8 measured barriers for electrons, in stacks with oxidised interfaces, HSE06 was 0.80 eV off on average (25% of their size), mostly too low. That failed our check, as it did no better between like cases than predicting no change. A defect's shift of the barrier had the measured sign in 9 of 9 cases in HSE06, as a median over sites, though 7 of those medians were under 0.1 eV. No formation energy or size of a shift was checked. Where this model's barriers differ from a real gate's, a defect inside the oxide can take another charge there, and its energy differs by about its charge times that. In r²SCAN, doubling the cell's area (at one k-point) lowered the formation energies of charged defects inside the oxide by 0.07 to 0.21 eV in HfO₂ (four cases, averaging 3.5% of their mean size) and by 0.4 to 0.5 eV in SiO₂ (three, 23%). It moved two in amorphous Al₂O₃ by −0.1 and +0.7 eV, the second of which had rebuilt the small cell's glass, and two at an interface by up to 0.06 eV. A harder search, from other random starts, agreed within 0.02 eV in 22 of 23 sampled cases, and lowered one O vacancy in a glass by 1.4 eV (23%). Both used only PET-MAD. Further starts from another learned potential lowered 5 of 50 cases by over 0.1 eV, by a median of 0.4 eV (19%) and up to 4.8, and the method says whether this case had those. No search annealed, so a lower form can still be missed, above all in a glass.", "notes": ["In HSE06 and r²SCAN the bonding also changed over 5 Å from the defect (11 bonds), which is particular to this model, and the bands' shifts include that dipole. Atoms there moved by up to 0.9 Å, so in another cell the energy could differ by half an eV or more.", "With a free spin HSE06 makes a false magnet of this electrode (0.30 μB on its average atom), so its values here have no spin.", "In LAK the spins of far atoms differ from the clean stack's, which adds noise to that energy."], "conventions": "A formation energy exchanges atoms with O₂ molecules. Edges and peaks count from the Fermi level, and the near atoms' places from the defect, with z rising through the oxide from interface 1 to 2. The barrier runs from the Fermi level to the oxide's conduction edge, and HSE06's is for its own relaxed stack. The bands' shift fades towards a far electrode because the two are shorted. A peak is one in the density of Kohn–Sham states on the oxide's atoms near the defect, between −5 and +2.8 eV, and isn't a charge transition level. An orbital of both spins that lay wholly on those atoms would count as two states. The defect's charge state counts from the clean site, and is inferred from the count of electrons, the spin and the electrode's gain of Bader electrons, where those agree. Other charge states are given if they were found within 0.7 eV in r²SCAN, or 0.35 in HSE06. The electrode's gain is a tenth to four fifths of the charge, since the oxide's polarisation offsets part of it, and its outer layer can take part. The energy of moving this site's O atom elsewhere is the vacancy's formation energy plus that of the O in its new place, in a separate cell with r²SCAN's structure, so the two don't interact. A negative scavenging energy means that the electrode's interior would take it. An O that is added at the interface often takes another's site and pushes that one along it or into the oxide, so its energy depends on this model's structure.", "the_site_in_the_clean_stack_in_r²SCAN": [{"atom": "O172", "bonds_angstrom": ["Al 1.76", "Al 1.80", "Al 1.82"], "bader_charge": -1.73}], "formation_energy_eV": {"HSE06": 3.41, "LAK": 3.84, "r²SCAN": 3.8}, "inferred_charge_state": {"HSE06": "+2", "LAK": "+2", "r²SCAN": "+2"}, "scavenging_energies_eV": {"between the electrode's inner atoms": {"HSE06": 4.5, "LAK": 4.86, "r²SCAN": 4.74}}, "agreement_of_the_functionals": {"formation_energy": "the same sign in all, with a spread of 0.43 eV, or 12% of its mean size"}, "relaxed_structure": {"HSE06": {"bonds_angstrom": {"Al81": {"O118": 1.75, "O199": 1.84, "O202": 1.92, "O113": 1.95, "O120": 1.97}, "Al94": {"O146": 1.78, "O114": 1.8, "O86": 1.88, "O85": 1.9, "O116": 2.08}, "Al180": {"O113": 1.73, "O143": 1.75, "O97": 1.77, "O173": 1.8}}, "distances_across_the_vacancy_angstrom": {"Al81–Al94": {"now": 4.36, "clean": 2.92}, "Al81–Al180": {"now": 3.35, "clean": 3.02}, "Al94–Al180": {"now": 3.86, "clean": 3.37}}, "new_bonds_between_host_atoms_angstrom": {"Ru2–Al183": 2.49, "Ru74–Al211": 2.95, "Al81–O113": 1.95, "Al81–O120": 1.97, "Al81–O202": 1.92, "O85–Al94": 1.9, "Al87–O129": 1.78, "O89–Al156": 1.85, "Al94–O116": 2.08, "O125–Al155": 1.98, "O130–Al158": 2.11, "Al140–O178": 2.26, "Al156–O157": 2.03}, "broken_bonds_angstrom": {"Al81–O85": 3.39, "Al87–O89": 2.74, "O129–Al183": 3.03, "Al156–O202": 2.7, "O161–Al163": 2.9}, "largest_move_of_a_host_atom_angstrom": {"within 5 Å": 1.57, "beyond": 0.87}, "near_atoms_angstrom": {"O113": [-1.14, 1.49, 0.14], "Al94": [0.57, -1.7, 0.78], "Al180": [-0.73, 1.13, -1.5], "O143": [0.85, 0.64, -2.09], "O85": [1.51, -0.38, 1.77], "O86": [-0.63, -2.4, -0.49], "O116": [2.15, -1.42, -0.55], "O146": [-0.51, -1.62], "O97": [-1.85, -0.08, -2.12], "Al104": [-2.5, 0.84, 1.24], "O118": [1.43, 2.42, 0.85], "Al81": [-0.2, 2.53, 1.49], "Al189": [2.93, -0.29, 0.75], "O110": [-2.76, -0.91, 1.02], "Al126": [-1.9, -1.84, -1.76], "Al188": [2.59, -0.17, -1.9], "O199": [-1.38, 1.56, 2.51], "O114": [1.66, -3.07, 1.23], "O173": [-1.38, 2.5, -2.48], "O202": [0.69, 2.88, 3.16], "O120": [-0.59, 4.37, 0.88]}}, "r²SCAN": {"bonds_angstrom": {"Al81": {"O118": 1.76, "O199": 1.85, "O113": 1.93, "O120": 1.97}, "Al94": {"O146": 1.78, "O114": 1.8, "O86": 1.87, "O85": 1.9}, "Al180": {"O113": 1.73, "O143": 1.75, "O97": 1.77, "O173": 1.81}}, "distances_across_the_vacancy_angstrom": {"Al81–Al94": {"now": 4.34, "clean": 2.92}, "Al81–Al180": {"now": 3.32, "clean": 3.0}, "Al94–Al180": {"now": 3.82, "clean": 3.36}}, "new_bonds_between_host_atoms_angstrom": {"Ru74–Al211": 2.88, "Al81–O113": 1.93, "Al81–O120": 1.97, "O85–Al94": 1.9, "Al87–O129": 1.78, "O89–Al156": 1.85, "O125–Al155": 2.01, "O130–Al158": 2.14, "Al140–O178": 2.29, "Al163–O201": 2.02}, "broken_bonds_angstrom": {"Al81–O85": 3.36, "Al87–O89": 2.69, "O113–Al115": 3.22, "O129–Al183": 3.04, "Al156–O202": 2.71, "O161–Al163": 3.03, "O173–Al209": 2.4}, "largest_move_of_a_host_atom_angstrom": {"within 5 Å": 1.56, "beyond": 0.84}}}, "other_minima_without_the_electronic_search": {"HSE06": [{"eV_higher": 0.28}, {"eV_higher": 3.07}], "r²SCAN": [{"eV_higher": 0.04}, {"eV_higher": 0.41}, {"eV_higher": 0.64}, {"eV_higher": 2.92}]}, "electrons": {"HSE06": {"those_edges_as_the_layer_of_defects_shifts_them_eV": {"valence": -3.61, "conduction": 1.83}, "peaks_that_it_adds_in_that_gap": "none found", "bader_electrons_gained_by_the_electrode": 1.14, "bader_charges": {"Al81": 2.58}, "their_changes_from_the_clean_stack": {"Al81": 0.02, "Al94": -0.01, "Al180": -0.02}, "shift_of_the_oxide's_bands_eV_by_distance_from_that_interface": {"4 Å": -0.23, "7 Å": -0.38, "11 Å": -0.11, "13 Å": -0.14, "15 Å": -0.09}}, "LAK": {"those_edges_as_the_layer_of_defects_shifts_them_eV": {"valence": -2.82, "conduction": 1.66}, "peaks_that_it_adds_in_that_gap": "none found", "bader_electrons_gained_by_the_electrode": 1.18, "bader_charges": {"Al81": 2.6, "Al94": 2.59, "Al180": 2.58}, "their_changes_from_the_clean_stack": {"Al81": 0.02, "Al94": -0.01, "Al180": -0.01}, "spin_on_the_near_atoms_muB": 0.0, "shift_of_the_oxide's_bands_eV_by_distance_from_that_interface": {"4 Å": -0.12, "7 Å": -0.26, "11 Å": -0.04, "13 Å": -0.1, "15 Å": -0.09}}, "r²SCAN": {"those_edges_as_the_layer_of_defects_shifts_them_eV": {"valence": -2.71, "conduction": 1.66}, "peaks_that_it_adds_in_that_gap": "none found", "bader_electrons_gained_by_the_electrode": 1.16, "bader_charges": {"Al81": 2.59, "Al94": 2.58, "Al180": 2.58}, "their_changes_from_the_clean_stack": {"Al81": 0.02, "Al94": -0.01, "Al180": -0.02}, "spin_on_the_near_atoms_muB": 0.0, "shift_of_the_oxide's_bands_eV_by_distance_from_that_interface": {"4 Å": -0.14, "7 Å": -0.26, "11 Å": -0.04, "13 Å": -0.1, "15 Å": -0.09}}}, "run_times": ["search of the defect's forms with the learned potential PET-MAD, 3 runs (214 to 216 atoms): 182 to 510 s each on 16 vCPUs (AMD EPYC).", "relaxation with r²SCAN, 26 runs (214 to 216 atoms): 51 to 1,134 s each on 16 vCPUs (AMD EPYC, Intel Xeon).", "single point with r²SCAN, 9 runs (214 to 216 atoms): 232 to 992 s each on 16 vCPUs (AMD EPYC, Intel Xeon).", "relaxations with a learned potential, and not DFT, 3 runs (214 to 216 atoms): 6 to 14 s each on one shared H100.", "single point with HSE06, 4 runs (215 to 216 atoms): 44 to 897 s each on one H200.", "single point with HSE06, 2 runs (214 to 215 atoms): 44 to 46 s each on one H100.", "relaxation with HSE06, 4 runs (214 to 215 atoms): 23 to 37 s each on one H100.", "relaxation with HSE06 (214 atoms): 33 s on one H200.", "single point with LAK, 5 runs (214 to 216 atoms): 1,353 to 5,459 s each on 16 vCPUs (AMD EPYC, Intel Xeon).", "survey of an interstitial's places with the learned potential PET-MAD, 2 runs (216 atoms): 105 to 112 s each on 16 vCPUs (AMD EPYC).", "single point with PBEsol, 3 runs (215 to 216 atoms): 260 to 665 s each on 16 vCPUs (AMD EPYC)."]}